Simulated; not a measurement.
{"formula": "Sr3Co(CN)3", "space_group": "P6_3/m", "property": "self-trapping of a carrier as a small polaron", "of": {"carrier": "electron"}, "method": {"name": "r²SCAN supercell at one k-point, searched from several distortions in PBEsol, with the carrier's self-interaction avoided by taking its energy from an orbital of the distorted, neutral cell and its forces from a run with a twentieth of it", "program": "VASP 6.6.1, with our DFT code for the permittivities", "known_error": "In 34 cases in oxides and halides, of which only three were free holes, it agreed with measurement on whether a carrier traps itself."}, "notes": ["The remaining notes are on the crystal's structure and ground state.", "The gap in r²SCAN is typically 20 to 30% too narrow, by our tests."], "values": {"trapping_energy_eV": 0.0}, "structure": {"cell": {"a": 8.68, "c": 5.389}, "sites": [["Sr", "6h", 0.372, 0.0655, 0.25], ["Co", "2c", "1/3", "2/3", 0.25], ["C", "6h", 0.1492, 0.6957, 0.25], ["N", "6h", 0.0236, 0.7248, 0.25]], "relaxed_in": "r²SCAN", "starting_structure": "a calculated one from the Materials Project"}, "ground_state": {"method": "r²SCAN", "program": "our DFT code", "energy_above_hull_meV_per_atom": 0, "magnetic_order": "none"}, "notes_on_the_results": {"notes": ["The supercell has 60 atoms, and its images lie 10.2 Å apart. In that cell, at one mean-value k-point, away from Γ, VASP relaxed three starting distortions with PBEsol, in which none bound the electron, and then the likeliest of them with r²SCAN. In r²SCAN, at that k-point, the undistorted cell's lowest empty orbital is 31% on C, 27% on Sr, 24% on Co and 18% on N, counting only what lies within spheres about the atoms, which would miss much of it if it is s-like.", "No self-trapped electron was found. From the likeliest starting structure it spread too far to count as localised in both functionals, even when the forces that it exerts on the atoms were artificially increased. So the trapping energy is given as 0. A large polaron, wider than the cell, isn't ruled out.", "A starting distortion around a single atom was calculated for Co, Sr and C, and for no other element. Co is kept low-spin, though an electron may really make it high-spin."]}, "run_times": {"this_property": ["Our DFT code, r²SCAN single point (20 atoms, 45 k-points): 8 s on 4 vCPUs (Intel Xeon 6975P-C).", "Our DFT code, r²SCAN DFPT Γ-point phonons, permittivity and Born charges with their ground state (20 atoms, 45 k-points, further k-points of its own for the field's response): 50 s on 16 vCPUs (AMD EPYC).", "pydefect, finite-size charge corrections, 2 runs: 3 to 4 s each on 4 vCPUs (AMD EPYC)."]}}